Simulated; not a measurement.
{"material": "amorphous In₄₈Sn₂₅Ga₁₈Al₉ oxide", "nominal_atomic_percent": {"Al": 3.43, "Ga": 6.86, "In": 18.29, "O": 61.9, "Sn": 9.52}, "how_its_cells_were_made": "The learned potential PET-MAD-S 1.6 cooled 6 melts of about 100 atoms (starting temperature 3700 to 4100 K) at 81 to 89 K/ps, with its pressure corrected to DFT's, to 45% of their starting temperature, and then to 300 K in a few ps. VASP, in r²SCAN+rVV10 without spin, then relaxed each glass's atoms and volume at 0 K. Springs kept the hot anions from pairing. So fast a quench leaves more disorder than a real glass has, and the composition may really crystallise or unmix.", "cell": "Number 5 of 6. One cell's values scatter about the glass's.", "atoms_in_the_cell": {"Al": 3, "Ga": 7, "In": 18, "O": 62, "Sn": 10}, "structure": {"method": "A learned potential's quench, last relaxed in r²SCAN+rVV10 by our DFT code.", "cubic_cell_side_angstrom": 10.725, "positions_angstrom": {"Al": [[6.33, 6.38, 5.16], [5.49, 0.46, 7.79], [9.83, 8.45, 1.27]], "Ga": [[2.57, 8.31, 5.76], [8.96, 1.27, 4.33], [2.56, 3.56, 10.15], [7.22, 9.26, 9.85], [6.09, 4.85, 2.2], [5.07, 5.03, 8.11], [3.47, 2.69, 7.25]], "In": [[3.91, 2.85, 2.29], [3.99, 0.6, 4.61], [1.37, 0.83, 1.95], [1.23, 5.86, 2.51], [6.19, 3.1, 5.42], [9.31, 3.15, 1.41], [10.05, 8.64, 8.13], [6.83, 2.7, 10.01], [8.03, 5.79, 7.66], [3.94, 0.28, 10.51], [5.11, 8.14, 8.12], [7.38, 7.75, 2.57], [7.45, 5.99, 10.55], [6.93, 9.77, 5.07], [1.19, 1.9, 5.1], [10.66, 9.32, 4.35], [9.65, 0.39, 10.3], [9.02, 4.89, 4.36]], "O": [[9.15, 5.37, 9.46], [9.24, 7.22, 6.82], [5.97, 6.55, 6.96], [10.16, 4.66, 6.78], [6.08, 9.81, 6.93], [5.89, 6.57, 1.23], [10.12, 2.04, 6.18], [2.8, 2.15, 0.59], [0.67, 6.89, 8.53], [3.86, 3.64, 8.82], [4.64, 4.38, 1.05], [3.88, 0.87, 8.4], [7.39, 4.13, 0.94], [4.71, 6.5, 4.45], [8.61, 7.21, 0.97], [0.58, 7.22, 0.94], [2.4, 3.46, 5.82], [5.52, 9.89, 9.41], [4.72, 9.42, 4.59], [4.71, 4.25, 6.46], [0.87, 3.94, 9.38], [7.6, 1.66, 5.63], [5.27, 1.3, 3.04], [2.51, 4.44, 3.23], [4.55, 6.36, 9.19], [4.81, 1.63, 6.25], [0.47, 9.68, 1.72], [7.43, 4.88, 5.75], [3.38, 8.15, 10.44], [10.7, 0.69, 3.82], [0.0, 1.73, 0.73], [7.99, 9.79, 0.71], [8.08, 1.61, 0.65], [2.19, 8.74, 4.01], [9.32, 2.07, 8.79], [5.54, 1.41, 0.4], [1.74, 2.02, 7.84], [2.27, 5.28, 0.17], [8.45, 10.1, 8.69], [5.79, 9.19, 2.09], [3.09, 10.11, 1.61], [0.68, 8.42, 6.13], [10.34, 9.03, 10.25], [0.05, 5.95, 4.37], [3.22, 8.93, 7.37], [3.15, 7.02, 2.15], [8.97, 10.27, 5.71], [6.8, 1.55, 8.22], [7.15, 7.58, 9.15], [2.26, 0.24, 5.82], [7.31, 5.67, 3.36], [2.4, 6.38, 5.97], [10.54, 4.79, 1.31], [5.2, 3.91, 3.74], [9.43, 8.39, 3.03], [7.78, 0.13, 3.4], [7.17, 7.82, 4.65], [1.99, 10.47, 9.87], [2.55, 1.66, 3.46], [9.08, 2.99, 3.51], [6.7, 4.51, 8.86], [0.09, 10.55, 7.92]], "Sn": [[8.64, 0.85, 7.27], [3.94, 8.68, 2.89], [1.68, 8.87, 0.3], [0.39, 6.39, 6.45], [3.49, 4.99, 4.88], [0.27, 5.72, 10.2], [0.03, 3.07, 7.84], [4.0, 6.33, 0.41], [6.67, 0.38, 1.77], [2.08, 10.67, 7.83]]}}, "density": {"method": "The volume that VASP's r²SCAN+rVV10 gave after the learned potential's quench.", "known_error": "It was 4% from the measured density (root mean square) in 45 oxide glasses and dense films.", "g_per_cm3": 6.48}, "thermal_conductivity": {"method": "Calculated by the harmonic theory of Allen and Feldman, in r²SCAN+rVV10 without spin, by our plane-wave PAW DFT code. That relaxed the cell's atoms again at its volume, to 0.003 eV/Å, and found its force constants by perturbation theory, at 500 eV and Γ. They were interpolated to 4×4×4 wavevectors, with the long-ranged forces of the Born charges. A mode's diffusivity sums its couplings to the others by the heat flux, and we gave that sum's delta function a Gaussian's standard deviation of 1.1 meV, which is four spacings of the lower half of the modes. The modes have Bose–Einstein statistics, and the structure is frozen at every temperature. Anharmonicity, the long free paths of sound waves, any electrons' heat and a film's interfaces are left out.", "known_error": "It usually reads low, and it failed its check on films. For about 55 bulk oxide glasses at room temperature, it gave a median 0.8 of the measured value, and 0.65 to 1.1 for eight in ten. About a quarter of those were measured as diffusivities, which we multiplied by our own heat capacities. For 19 oxide and nitride films the median was 0.8 too, but that range was 0.5 to 1.6, and it predicted the changes between one laboratory's films no better than assuming none. In–Zn and In–Ga–Zn oxides read 0.45 to 0.75, and no oxide of Hf or Zr could be checked. Other temperatures are nearly unchecked, and the cold values can be much lower still, as Si₃N₄'s was at 100 K.", "at_300_k_w_per_m_k": 0.845, "along_x_y_and_z_at_300_k_w_per_m_k": [0.826, 0.871, 0.839], "by_temperature_w_per_m_k": {"100 K": 0.454, "150 K": 0.607, "200 K": 0.715, "250 K": 0.792, "300 K": 0.845, "400 K": 0.911, "500 K": 0.947, "600 K": 0.968}}, "dielectric_response": {"method": "Perturbation theory in r²SCAN+rVV10 by our DFT code, on a shifted 2×2×2 mesh, with the ions' part from the harmonic modes at Γ. One soft mode can dominate that part in a cell.", "known_error": "These weren't themselves checked against measurements. In 356 oxide cells both constants were a median 2% above those of a method in VASP, whose static constant erred by about 25% against measured oxides. That one was 1.6 to 1.8 times too high for five of nine films with much La or Zr, and only 0.4 to 0.6 of the four highest measured constants, those of Nb₂O₅, SrTa₂O₆, LaLuO₃ and a bismuth borate.", "electronic_dielectric_constant": 4.26, "static_dielectric_constant": 17.8, "mean_born_charges_e": {"Al": 2.93, "Ga": 3.05, "In": 3.33, "O": -2.11, "Sn": 4.07}}, "run_times": ["r²SCAN+rVV10 relaxation, perturbation theory with a field and Allen–Feldman sums in our DFT code (100 atoms): 597 s on 16 vCPUs (AMD EPYC)."]}